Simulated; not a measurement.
{"formula": "Fr2SnSeS2", "space_group": "C2/m", "property": "Mössbauer parameters", "of": {"nucleus": "119Sn"}, "method": {"name": "r²SCAN+rVV10", "program": "dft", "known_error": "In our tests its isomer shifts missed 27 measured ones by 0.12 mm/s on average, and its splittings were typically a quarter off, and too large for tin(II)."}, "notes": ["The parameters are for atoms at rest. Velocities are for the γ ray of 23.87 keV. The splitting has the sign of eQVzz, for the excited level's tabulated quadrupole moment Q of −132 mb (Stone, IAEA, INDC(NDS)-0833, 2021).", "The isomer shift is against CaSnO₃ or SnO₂, from the density at the nucleus by a straight line that is fitted to the measured shifts of 27 sites. How well it ranks similar crystals hasn't been tested.", "Spin–orbit coupling is left out, which can move the gradients at and beside Sn. In our tests it moved some heavy elements' by next to nothing, and Bi's in Bi₂Se₃ by over half.", "Where the asymmetry is near 1, the signs and Vzz's axis say little.", "The remaining notes are on the crystal's structure and ground state.", "Nearly all the compounds of Fr from which the hull is built are copies of like elements' compounds, so a missing competing phase is likelier than usual.", "The gap in r²SCAN+rVV10 is typically 20 to 30% too narrow, by our tests."], "structure": {"cell": {"a": 14.422, "b": 7.433, "c": 10.44, "beta": 124.84}, "sites": [["Fr", "4i", 0.0762, 0, 0.3577], ["Fr", "4i", 0.2914, 0, 0.169], ["Sn", "4i", 0.382, 0, 0.8133], ["Se", "4i", 0.393, 0, 0.5862], ["S", "4g", 0, 0.2562, 0], ["S", "4i", 0.204, 0, 0.7706]], "relaxed_in": "r²SCAN+rVV10", "starting_structure": "a guess, made by putting other elements into another crystal's structure, with its cell estimated from like compounds, by learned potentials and a fit to DFT's volumes"}, "values": {"sites": {"Sn": {"isomer_shift_mm_per_s": 1.37, "quadrupole_splitting_mm_per_s": 1.31, "Vzz_1e21_V_per_m2": -14.1, "asymmetry": 0.89, "Vzz_axis": "at 29° to its shortest bond (to S)"}}}, "ground_state": {"method": "r²SCAN+rVV10", "program": "dft", "energy_above_hull_meV_per_atom": 0, "magnetic_order": "none"}, "notes_on_the_results": {"notes": ["By Löwdin's projections, Sn's valence shell holds 1.18 s and 2.05 p electrons, of which the p orbital along the axis of Vzz holds 0.72 electrons, and the two across it 0.66 each on average. These counts move charge from anions to cations, so they compare only between sites with like neighbours, and to about 0.03 electron. In our tests an imbalance of under 0.2 electron followed the gradient poorly. In a few test crystals an s electron was worth about +3.6 mm/s of shift, and a p electron −0.4."]}, "run_times": {"this_property": ["r²SCAN+rVV10 single point with electric field gradients (12 atoms, 96 k-points): 21 s on 16 vCPUs (Intel Xeon).", "r²SCAN+rVV10 single point (12 atoms, 96 k-points): 21 s on 16 vCPUs (Intel Xeon).", "Together these used 11 vCPU-minutes."]}}